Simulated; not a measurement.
{"formula": "Cs2MnV2O6Br2", "space_group": "Cmm2", "property": "surface energy and band edges", "of": {"face": "(0 0 1)", "terminations": ["half a plane of Cs, with 2 O at 2.19 Å beneath it as cut", "half a plane of Cs, with Br at 0.41 Å beneath it as cut"]}, "method": {"name": "r²SCAN+U (U = 1.7 eV on Mn and 1 eV on V) on a slab", "program": "dft"}, "notes": ["The cut leaves half of one plane on each side, and a face that ends in a whole plane can have very different values.", "The cut breaks 13.8 Cs–O (3.19 to 3.66 Å), 7.9 Cs–Br (3.62 to 3.85 Å) and 2.0 Mn–Br (3.09 Å) bonds per nm², for the two new faces together.", "The slab's two sides differ, so its energy and stress are their means, and any pair of numbers is in the order of the terminations.", "With a U, the d or f electrons at a face may have several states, and no other was sought.", "The slab is bare and stoichiometric. A learned potential (PET-OMat) chose its cut.", "The remaining notes are on the crystal's structure and ground state.", "In our tests on oxides of divalent Mn or Ni, the gap in r²SCAN with a U was mostly too narrow, by up to 1.8 eV.", "r²SCAN+U can choose the wrong magnetic order, or give one to a crystal that really has none."], "caution": "Some of these results are doubtful; see the notes after them.", "values": {"mean_surface_energy_J_per_m2": null, "ionisation_energy_eV": null, "electron_affinity_eV": null}, "structure": {"cell": {"a": 5.671, "b": 17.862, "c": 5.724}, "sites": [["Cs", "4e", 0, 0.3656, 0], ["Mn", "2a", 0, 0, 0.467], ["V", "4e", 0, 0.1999, 0.4943], ["O", "4c", 0.25, 0.25, 0.3833], ["O", "4e", 0, 0.1117, 0.3972], ["O", "4e", 0, 0.2018, 0.7769], ["Br", "2a", 0, 0, 0.9275], ["Br", "2b", 0, 0.5, 0.4745]], "relaxed_in": "r²SCAN+U (U = 1.7 eV on Mn and 1 eV on V)", "starting_structure": "a calculated one from the Materials Project", "slab": {"atoms": 78, "thickness_A": 17.2, "surface_cell": {"a": 9.37, "b": 11.34, "gamma": 107.6}}}, "ground_state": {"method": "r²SCAN+U", "program": "dft", "energy_above_hull_meV_per_atom": 11, "magnetic_order": "antiferromagnetic"}, "notes_on_the_results": {"notes": ["Those differ slightly, which adds to the error of any difference between the runs, and can by itself fail a check.", "As cut, the slab has an electric field inside, from a polar cut or from charge that passes between its sides, and it wasn't relaxed. Another termination of this face needn't have one. Such a field tilts a slab's levels, and makes its energy depend on its thickness. So its figures are unreliable, and none is given as a value."], "on_the_method": {"known_error": "None applies, since it gives no value."}}, "run_times": {"this_property": ["The learned potential PET-OMat, first guess at the structure, which DFT may not use (26 atoms): 14 s on 4 vCPUs (Intel Xeon).", "The learned potential PET-OMat, screening and relaxations of candidate slabs, 8 runs: from 6 s (at most 96 atoms) to 6.6 min (at most 96 atoms, 8 faces) on 16 vCPUs, summing to 25 min.", "r²SCAN+U single point, 19 runs (spin-polarised): from 14 s (26 atoms, 30 k-points) to 10 min (156 atoms, 4 k-points, cell with vacuum) on 16 vCPUs, summing to 59 min.", "r²SCAN+U single point, 4 runs (spin-polarised, cell with vacuum): from 11 min (130 atoms, 25 k-points) to 30 min (156 atoms, 20 k-points) on 32 vCPUs (Intel Xeon), summing to 89 min.", "r²SCAN+U relaxation in a fixed cell, 3 runs (4 k-points, spin-polarised, cell with vacuum): from 2.6 min (52 atoms, 13 steps) to 4.5 min (52 atoms, 15 steps) on 16 vCPUs (Intel Xeon), summing to 11 min.", "r²SCAN+U single point with band energies (78 atoms, 9 k-points, bands at 20 k-points, spin-polarised, cell with vacuum): 3.7 min on 16 vCPUs (Intel Xeon).", "r²SCAN+U single point with band energies (26 atoms, 12 k-points, bands at 1 k-point, spin-polarised): 15 s on 4 vCPUs (AMD EPYC).", "HSE06 single point with band energies (26 atoms, 12 k-points, bands at 3 k-points, spin-polarised): 2.1 min on 16 vCPUs (Intel Xeon).", "HSE06 single point (52 atoms, 4 k-points, spin-polarised, cell with vacuum): 2.9 min on 16 vCPUs (Intel Xeon).", "r²SCAN+U single point, with its SCF unconverged (78 atoms, 6 k-points, spin-polarised, cell with vacuum): 20 min on 16 vCPUs (Intel Xeon).", "r²SCAN+U single point, 4 runs (78 atoms, spin-polarised, cell with vacuum): from 10 min (6 k-points) to 74 min (30 k-points) on 32 vCPUs (Intel Xeon), summing to 2.8 h.", "Together these used 171 vCPU-hours.", "These runs were for 9 cuts of its faces together."]}}